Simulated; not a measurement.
{"series": "Loss of AsH3 from In(AsH3)Z3 as a neutral molecule, in the gas", "what_changes": "the ligand Z, which stays", "about": "These values are gathered from the members' own records, and the series may have further members that aren't given here. A pair of members is compared in the methods that have both. The methods disagree on it if two put it in opposite orders, each by more than any stated margin, and it's otherwise too close to tell if one is within that margin. Signs are counted likewise. A percentage is null where the mean size is within the margin. Agreement between methods doesn't show that they're right.", "quantities": [{"quantity": "the reaction's enthalpy at 298 K, in kJ/mol", "methods_and_checks": ["Single points, in Gaussian bases, on PBE0-D3(BJ) structures, with shared vibrational and spin–orbit terms. CCSD(T) is in a triple-zeta basis, with MP2's correction to quadruple zeta. A member may never have been made. The check that follows covers only the members that are marked as within it. On 25 measured binding enthalpies of neutral ligands (mostly CO on transition metals, and amines and ethers on group 13), ωB97M-V is off by a mean of 13 kJ/mol (12%), and misses the marks that were set beforehand."], "members": [{"member": "InH3(AsH3) (Z = H)", "note": "It's within the check.", "ωB97M-V": 30.4, "PBE0-D3(BJ)": 35.4, "r²SCAN-D4": 34.6, "ωB97M(2)": 33.8, "CCSD(T)": 31.4}, {"member": "InCl3(AsH3) (Z = Cl)", "note": "It's within the check.", "ωB97M-V": 54.1, "PBE0-D3(BJ)": 58.6, "r²SCAN-D4": 55.7, "ωB97M(2)": 58.1, "CCSD(T)": 54.3}, {"member": "InBr3(AsH3) (Z = Br)", "note": "It's within the check.", "ωB97M-V": 48.7, "PBE0-D3(BJ)": 53.3, "r²SCAN-D4": 49.1, "ωB97M(2)": 52.7, "CCSD(T)": 49.5}], "agreement": {"margin": 4.0, "all methods": {"on_each_member's_sign": {"agree": 3, "disagree": 0}, "on_each_pair's_order": {"agree": 3, "disagree": 0}}, "PBE0-D3(BJ) against ωB97M-V": {"on_each_member's_sign": {"agree": 3, "disagree": 0}, "on_each_pair's_order": {"agree": 3, "disagree": 0}, "mean_difference": 4.7, "mean_absolute_difference_as_percent_of_the_mean_size": 10.6, "mean_absolute_difference_in_changes_between_members_as_percent_of_their_mean_size": 2.1}, "r²SCAN-D4 against ωB97M-V": {"on_each_member's_sign": {"agree": 3, "disagree": 0}, "on_each_pair's_order": {"agree": 3, "disagree": 0}, "mean_difference": 2.07, "mean_absolute_difference_as_percent_of_the_mean_size": 4.7, "mean_absolute_difference_in_changes_between_members_as_percent_of_their_mean_size": 16.0}, "ωB97M(2) against ωB97M-V": {"on_each_member's_sign": {"agree": 3, "disagree": 0}, "on_each_pair's_order": {"agree": 3, "disagree": 0}, "mean_difference": 3.8, "mean_absolute_difference_as_percent_of_the_mean_size": 8.6, "mean_absolute_difference_in_changes_between_members_as_percent_of_their_mean_size": 2.5}, "CCSD(T) against ωB97M-V": {"on_each_member's_sign": {"agree": 3, "disagree": 0}, "on_each_pair's_order": {"agree": 3, "disagree": 0}, "mean_difference": 0.667, "mean_absolute_difference_as_percent_of_the_mean_size": 1.5, "mean_absolute_difference_in_changes_between_members_as_percent_of_their_mean_size": 3.4}}}, {"quantity": "the length of the bond that breaks, in Å", "methods_and_checks": ["Relaxed in PBE0-D3(BJ), in the DFT code. On 33 measured gas-phase bond lengths, PBE0-D3(BJ) is off by a mean of 0.009 Å (0.5%), and passes the marks that were set beforehand."], "members": [{"member": "InH3(AsH3) (Z = H)", "PBE0-D3(BJ)": 2.897}, {"member": "InCl3(AsH3) (Z = Cl)", "PBE0-D3(BJ)": 2.798}, {"member": "InBr3(AsH3) (Z = Br)", "PBE0-D3(BJ)": 2.81}]}]}